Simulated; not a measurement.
{"material": "amorphous SiO₂/largely crystalline HfO₂ with an oxide layer of 75% Ge and 25% Mg", "family": "dipole layers between amorphous silica and largely crystalline hafnia", "design": {"dopant": "Mg", "codopant": "Ge", "share": 75}, "added_cations_1e14_per_cm2": {"Ge": 5.44, "Mg": 1.81}, "method": "Learned potentials made this structure. NEP89 quenched the two films, and PET-MAD relaxed them, and then, with every mass set to 25 u, melted the middle of the stack at 5000 K, held it at 3200 K for 4.5 ps, cooled it to 1400 K in 9 ps and then to 100 K, and relaxed it. r²SCAN at 500 eV (PAW, Γ point, dipole correction) then relaxed it for up to 12 steps, towards 0.12 eV/Å. Atoms tagged 0 stayed where the potentials put them, and those tagged 2 moved as one body. The undoped stacks' and crystalline oxides' values were calculated beforehand in the DFT code, with the same PAW files. A threshold shift is the vacuum step of a blank, which is the same stack with a layer of HfO₂, less this stack's.", "check_against_measurements": "This method missed its check: for six elements, differences between mean shifts were 0.32 V off, where 0.25 was allowed and predicting no change gives 0.44. That supports a large change's direction, and not its size. The other quantities are unchecked. No measured shift was compared for Ge.", "limits": "There is no silicon channel, gate metal or fixed charge, and the layer was put at the interface by hand. The potentials have no explicit long-range electrostatics. PET-MAD's energies favour large dipoles more than r²SCAN's do, so it probably exaggerates differences between layers. The slab's free faces can set its gap. The melt's height is fixed by an assumed volume for each oxide, which the added thickness mostly repeats.", "note": "This is one small glass. Its step scatters from glass to glass by 0.6 to 1.2 V, depending on the layer, so only the mean of many is a prediction. A state's shares are as the DFT code divides it among the atoms, and another division would give other shares.", "zero_of_the_shifts": "The blank only adds HfO₂ to HfO₂, which should shift nothing, yet its vacuum step lies 0.26 ± 0.05 V from that of the stack with no layer, for an unknown cause. So the zero of these shifts is unsure by about that much, and those from the blank were mostly more negative than the measured ones. This layer's mean shift is negative from the blank and positive from the stack with no layer, so the calculation doesn't show which way it moves a threshold.", "threshold_shift_of_all_cells_V": {"mean": -0.193, "standard_error": 0.07, "cells": 127, "mean_from_the_stack_with_no_layer": 0.063}, "r2SCAN": {"vacuum_step_hafnia_less_silica_eV": -1.484, "slab_gap_eV": 3.916, "highest_filled_state_shares": {"O": 0.95, "Si": 0.0, "Hf": 0.04, "Mg": 0.0, "Ge": 0.01}, "lowest_empty_state_shares": {"O": 0.57, "Si": 0.01, "Hf": 0.11, "Mg": 0.01, "Ge": 0.3}, "threshold_shift_V": -0.439, "largest_force_left_eV_per_angstrom": 0.183, "dopants": {"Ge": {"effective_coordination_number": 4.14, "oxygen_bond_angstrom": 1.775, "share_of_its_oxygens_on_Si": 0.27, "share_of_its_oxygens_on_Hf": 0.68}, "Mg": {"effective_coordination_number": 4.12, "oxygen_bond_angstrom": 2.003, "share_of_its_oxygens_on_Si": 0.5, "share_of_its_oxygens_on_Hf": 0.62}}, "Si_O_Si_bridges": 43, "oxygens_on_one_Si": 10, "O_O_bonds": 0}, "structure_from_the_learned_potentials": {"cell_angstrom": [10.5, 10.5, 29.0], "elements": "O O O O O Si O Si O O O O Si O Si O Si O Si O O O O Si O Si Si Si O Si O O O Si O Si Si O Si Si O O Si O O Si O Si O O O O O O O Si Si O O O O Si O O O O O O Si O O Si O O O O Hf O Hf Hf Hf Hf O O O O O O O Hf O O O O O O Hf O Hf Hf O O O O O O Hf O O O O Hf O Hf O O O Hf O Hf O O O O Hf O O O O O Hf Hf Hf O O Hf Hf O O Hf O Hf Hf Hf O Mg O Ge O O O Ge O O O Ge Ge O Ge Mg O Ge O O O O", "tags": "1110100010101001100111111110100100011111110100100011001110100000010000101121112222212122212111212212111121221121212122222211221222121111121121121111111111111111111111", "positions_angstrom": [[3.804, 2.161, 10.301], [2.555, 7.998, 10.354], [6.012, 6.031, 11.657], [7.817, 4.798, 8.203], [0.466, 4.283, 12.18], [1.522, 1.25, 6.452], [5.402, 3.393, 7.946], [4.64, 0.647, 6.584], [4.988, 9.562, 17.703], [2.52, 8.545, 5.632], [4.246, 4.882, 9.915], [1.077, 5.396, 6.933], [4.288, 0.74, 9.637], [9.558, 6.74, 8.164], [8.636, 4.002, 7.047], [9.485, 0.976, 9.519], [3.001, 7.802, 11.951], [3.071, 0.876, 6.338], [10.462, 2.067, 8.806], [1.835, 7.885, 13.13], [8.878, 6.362, 15.767], [7.64, 6.897, 9.805], [4.182, 1.577, 13.185], [9.876, 5.423, 11.898], [10.082, 1.64, 11.981], [0.244, 2.416, 15.908], [6.364, 10.057, 11.669], [1.106, 8.886, 6.35], [8.03, 7.699, 12.408], [4.436, 5.568, 5.951], [0.708, 10.421, 5.89], [0.672, 2.917, 9.975], [4.964, 9.688, 5.95], [10.241, 6.297, 6.745], [1.336, 2.779, 5.847], [9.614, 8.316, 12.385], [4.577, 5.272, 11.441], [9.922, 9.514, 11.335], [3.707, 2.472, 11.935], [9.297, 0.509, 11.072], [3.447, 6.244, 12.012], [9.291, 5.075, 10.413], [2.011, 4.146, 6.479], [6.258, 8.647, 10.871], [1.316, 8.785, 7.976], [4.153, 4.334, 8.431], [2.103, 2.409, 12.176], [5.995, 3.208, 6.422], [0.04, 7.7, 5.967], [4.352, 5.691, 7.572], [9.554, 1.279, 16.043], [10.372, 6.967, 11.863], [7.597, 3.036, 6.316], [9.241, 5.176, 6.078], [3.008, 10.275, 9.441], [0.686, 2.799, 11.581], [6.96, 7.264, 11.202], [9.753, 3.099, 7.788], [4.143, 8.8, 12.518], [5.626, 4.54, 5.557], [3.855, 8.33, 7.871], [4.02, 8.399, 6.241], [4.667, 7.1, 5.505], [5.421, 1.825, 5.818], [1.115, 1.322, 7.997], [5.297, 0.386, 10.826], [2.792, 3.655, 7.832], [5.012, 0.698, 8.168], [2.661, 8.774, 8.894], [3.067, 4.83, 5.437], [4.49, 3.872, 12.216], [8.626, 5.834, 9.133], [5.399, 2.246, 16.151], [5.29, 2.777, 19.069], [2.131, 1.892, 23.562], [3.284, 1.367, 17.437], [4.159, 8.905, 19.474], [2.185, 8.139, 19.614], [7.381, 8.29, 23.134], [2.129, 5.703, 22.039], [0.38, 8.291, 23.137], [0.381, 3.039, 23.137], [7.381, 6.816, 21.746], [9.144, 0.209, 19.842], [0.38, 9.541, 21.552], [4.243, 10.286, 15.114], [0.381, 1.568, 21.747], [5.632, 7.144, 23.561], [0.381, 4.291, 21.554], [5.891, 7.493, 17.24], [9.128, 9.584, 23.508], [3.971, 7.274, 18.016], [2.074, 5.438, 19.899], [4.066, 7.586, 14.871], [9.13, 1.892, 23.56], [9.123, 2.967, 19.448], [3.881, 8.289, 23.138], [7.38, 1.567, 21.746], [5.366, 1.046, 17.957], [5.63, 5.703, 22.039], [5.52, 5.227, 19.934], [2.058, 2.836, 19.564], [3.116, 4.734, 17.728], [0.373, 7.934, 17.872], [2.13, 7.143, 23.563], [7.752, 8.379, 17.59], [5.629, 0.454, 22.036], [9.13, 7.142, 23.562], [5.545, 0.13, 19.899], [9.138, 8.168, 19.694], [3.878, 4.289, 21.556], [0.434, 9.237, 19.456], [7.38, 9.54, 21.551], [2.001, 6.661, 18.169], [3.878, 9.539, 21.553], [0.48, 0.339, 18.133], [2.128, 9.584, 23.511], [2.13, 0.454, 22.037], [0.381, 6.817, 21.748], [9.13, 0.455, 22.036], [5.63, 1.894, 23.561], [5.63, 4.335, 23.513], [5.941, 8.004, 19.552], [9.05, 5.468, 19.833], [7.38, 3.039, 23.137], [3.88, 1.567, 21.748], [7.198, 5.94, 18.022], [3.88, 6.816, 21.75], [7.378, 4.29, 21.554], [2.127, 4.334, 23.514], [7.297, 4.384, 19.341], [9.131, 5.704, 22.038], [7.436, 9.397, 19.393], [5.319, 5.233, 16.257], [7.352, 0.55, 18.004], [3.553, 1.623, 15.063], [3.871, 4.08, 19.498], [9.13, 4.333, 23.51], [2.278, 0.161, 19.841], [9.126, 1.451, 18.144], [5.631, 9.585, 23.51], [0.335, 4.103, 19.381], [9.112, 6.825, 18.108], [3.88, 3.039, 23.138], [7.751, 0.391, 11.444], [8.096, 7.91, 14.657], [6.324, 8.199, 15.342], [1.931, 1.365, 18.541], [7.428, 3.946, 14.874], [10.285, 3.792, 15.194], [2.218, 6.282, 15.915], [3.516, 5.011, 16.027], [0.248, 5.447, 17.95], [1.54, 9.032, 15.685], [6.331, 9.841, 13.277], [2.334, 7.813, 14.841], [8.929, 4.861, 14.856], [1.42, 1.543, 15.181], [5.016, 9.005, 14.193], [0.21, 10.233, 15.076], [7.478, 3.329, 17.556], [6.379, 3.716, 16.219], [0.532, 2.732, 17.534], [8.863, 5.288, 13.162], [3.251, 3.668, 15.043], [9.664, 8.888, 13.911]]}, "structure_after_r2SCAN": {"cell_angstrom": [10.5, 10.5, 29.0], "elements": "O O O O O Si O Si O O O O Si O Si O Si O Si O O O O Si O Si Si Si O Si O O O Si O Si Si O Si Si O O Si O O Si O Si O O O O O O O Si Si O O O O Si O O O O O O Si O O Si O O O O Hf O Hf Hf Hf Hf O O O O O O O Hf O O O O O O Hf O Hf Hf O O O O O O Hf O O O O Hf O Hf O O O Hf O Hf O O O O Hf O O O O O Hf Hf Hf O O Hf Hf O O Hf O Hf Hf Hf O Mg O Ge O O O Ge O O O Ge Ge O Ge Mg O Ge O O O O", "tags": "1110100010101001100111111110100100011111110100100011001110100000010000101121112222212122212111212212111121221121212122222211221222121111121121121111111111111111111111", "positions_angstrom": [[3.732, 2.187, 10.184], [2.471, 7.925, 10.282], [5.798, 6.113, 11.677], [7.817, 4.798, 8.203], [0.419, 4.224, 12.209], [1.522, 1.25, 6.452], [5.402, 3.393, 7.946], [4.64, 0.647, 6.584], [4.412, 8.91, 17.124], [2.52, 8.545, 5.632], [4.182, 4.896, 9.912], [1.077, 5.396, 6.933], [4.259, 0.751, 9.594], [9.558, 6.74, 8.164], [8.636, 4.002, 7.047], [9.522, 0.927, 9.519], [2.839, 7.738, 11.869], [3.071, 0.876, 6.338], [10.462, 2.067, 8.806], [1.676, 8.012, 13.004], [8.318, 5.933, 15.336], [7.603, 6.78, 9.891], [4.109, 1.388, 12.932], [9.8, 5.297, 11.785], [10.013, 1.611, 11.972], [-0.42, 2.005, 15.354], [6.333, 10.092, 11.597], [1.106, 8.886, 6.35], [7.903, 7.654, 12.407], [4.436, 5.568, 5.951], [0.708, 10.421, 5.89], [0.664, 2.897, 9.988], [4.964, 9.688, 5.95], [10.241, 6.297, 6.745], [1.336, 2.779, 5.847], [9.5, 8.21, 12.425], [4.425, 5.266, 11.452], [9.848, 9.447, 11.424], [3.638, 2.427, 11.811], [9.284, 0.455, 11.066], [3.213, 6.162, 12.014], [9.466, 5.021, 10.233], [2.011, 4.146, 6.479], [6.249, 8.676, 10.79], [1.316, 8.785, 7.976], [4.153, 4.334, 8.431], [2.037, 2.26, 12.134], [5.995, 3.208, 6.422], [0.04, 7.7, 5.967], [4.352, 5.691, 7.572], [8.867, 0.921, 15.46], [10.239, 6.844, 11.934], [7.597, 3.036, 6.316], [9.241, 5.176, 6.078], [3.0, 10.251, 9.478], [0.621, 2.747, 11.586], [6.84, 7.258, 11.205], [9.753, 3.099, 7.788], [4.042, 8.693, 12.367], [5.626, 4.54, 5.557], [3.855, 8.33, 7.871], [4.02, 8.399, 6.241], [4.667, 7.1, 5.505], [5.421, 1.825, 5.818], [1.115, 1.322, 7.997], [5.307, 0.449, 10.744], [2.792, 3.655, 7.832], [5.012, 0.698, 8.168], [2.661, 8.774, 8.894], [3.067, 4.83, 5.437], [4.36, 3.836, 12.191], [8.626, 5.834, 9.133], [4.648, 2.065, 15.661], [4.71, 2.278, 18.382], [1.346, 1.334, 22.903], [2.569, 0.929, 16.902], [3.444, 8.304, 18.863], [1.396, 7.629, 18.993], [6.595, 7.732, 22.476], [1.344, 5.146, 21.381], [-0.405, 7.733, 22.479], [-0.405, 2.481, 22.478], [6.596, 6.259, 21.088], [8.376, -0.324, 19.153], [-0.406, 8.983, 20.894], [4.05, 10.197, 14.976], [-0.404, 1.01, 21.088], [4.846, 6.587, 22.902], [-0.404, 3.733, 20.896], [5.13, 6.999, 16.532], [8.343, 9.026, 22.849], [3.241, 6.713, 17.458], [1.326, 4.903, 19.264], [3.771, 7.46, 14.787], [8.344, 1.334, 22.902], [8.396, 2.417, 18.862], [3.096, 7.732, 22.479], [6.594, 1.009, 21.088], [4.621, 0.457, 17.181], [4.844, 5.145, 21.38], [4.743, 4.676, 19.292], [1.335, 2.304, 19.01], [2.409, 4.223, 17.121], [-0.438, 7.424, 17.23], [1.345, 6.585, 22.904], [7.04, 7.803, 17.006], [4.844, -0.104, 21.378], [8.345, 6.585, 22.904], [4.731, -0.387, 19.206], [8.367, 7.636, 19.116], [3.093, 3.731, 20.897], [-0.362, 8.729, 18.796], [6.594, 8.982, 20.892], [1.243, 6.172, 17.589], [3.093, 8.982, 20.895], [-0.294, -0.2, 17.368], [1.342, 9.027, 22.852], [1.344, -0.104, 21.379], [-0.405, 6.26, 21.089], [8.345, -0.103, 21.377], [4.845, 1.336, 22.903], [4.844, 3.777, 22.854], [5.204, 7.437, 19.043], [8.279, 4.899, 19.211], [6.595, 2.481, 22.479], [3.095, 1.009, 21.089], [6.435, 5.33, 17.359], [3.094, 6.258, 21.092], [6.593, 3.732, 20.895], [1.342, 3.776, 22.855], [6.503, 3.784, 18.713], [8.345, 5.146, 21.379], [6.647, 8.852, 18.739], [4.641, 4.892, 15.591], [6.598, 0.018, 17.293], [2.945, 1.372, 14.538], [3.168, 3.464, 18.848], [8.344, 3.775, 22.852], [1.379, -0.342, 19.201], [8.305, 0.99, 17.492], [4.845, 9.027, 22.851], [-0.393, 3.573, 18.776], [8.353, 6.247, 17.575], [3.095, 2.481, 22.48], [7.732, 0.388, 11.403], [7.854, 7.707, 14.572], [5.996, 7.881, 14.801], [1.136, 0.887, 17.914], [6.786, 3.694, 14.279], [9.673, 3.411, 14.702], [1.657, 5.952, 15.31], [2.862, 4.621, 15.48], [-0.47, 4.93, 17.356], [1.386, 8.757, 15.766], [6.156, 9.905, 13.18], [2.055, 7.642, 14.704], [8.343, 4.499, 14.354], [0.814, 1.132, 14.736], [4.838, 8.948, 13.97], [-0.129, 9.828, 15.274], [6.924, 2.815, 16.888], [5.777, 3.398, 15.653], [-0.106, 2.247, 16.998], [8.495, 4.984, 12.69], [2.511, 3.324, 14.467], [9.521, 8.612, 13.989]]}, "run_times": ["melt and quench of 2 cells with the learned potential PET-MAD, 64 runs (166 atoms): 1,960 to 6,501 s each on 4 vCPUs (AMD EPYC, Intel Xeon).", "r²SCAN relaxation, 128 runs (166 atoms): 92 to 930 s each on 16 vCPUs (AMD EPYC, Intel Xeon).", "HSE06 single point, 4 runs (166 atoms): 463 to 975 s each on 16 vCPUs (AMD EPYC, Intel Xeon)."]}